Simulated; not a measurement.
{"subject": "Diffusion of one W adatom on Al(110)", "series": ["Adatoms on Al(110), in which the adatom changes", "W adatoms on metals' fcc (110) faces, in which the substrate's metal changes"], "substrate": "The cell has Al₈₄ and one adatom, in 11.28 × 11.97 Å at 90°, and is 24.0 Å high. It was cut from the fcc crystal (a = 3.990 Å in r²SCAN+rVV10), with close-packed rows along x, and its lowest 36 atoms are held. The clean slab was relaxed in each semilocal method, also from one random shake, which found nothing lower by over 0.02 eV. No other reconstruction was tried, whatever the real face does.", "method": {"r²SCAN+rVV10": "Plane-wave PAW in the DFT code, with a cutoff of 450 eV (the middle of a smooth one), 3 × 3 k-points centred on Γ, Gaussian smearing of 0.15 eV extrapolated to zero, and a dipole correction. Spin is collinear, with a free moment. Each site and saddle is converged to 0.03 eV/Å on DFT's own forces, and each saddle's DFT curvature along its path is negative or nearly zero, unless a doubt says otherwise. Forces had an SCF tolerance of 1e-6 eV an atom, which is looser than the default. Each energy had the default, and the program's search for lower electronic states. Its search took in a site that another search had found, and that proved lower in this method.", "PBEsol": "Converged in the same way at its own lattice constant (+0.6%), with a cutoff of 420 eV. r²SCAN+rVV10's points didn't give its barriers, so it had a search of its own, from those paths.", "RPBE": "Converged in the same way at its own lattice constant (+1.9%), with a cutoff of 420 eV. It had a search of its own, from r²SCAN+rVV10's paths.", "search": "The learned potential PET-MAD-S v1.6.0, corrected to this case's 36 r²SCAN+rVV10 points, proposed the structures. From 7 unlike places it found 2 sites and traced 8 paths between sites, and 4 exchanges with one surface atom, of which DFT followed the lowest if it came within about 0.6 eV of the hops. Every energy here is DFT's, but which sites a saddle joins, and the stability of each point in other directions, rest on that corrected potential.", "left_out": "The energies have no zero-point or thermal part, and no spin–orbit coupling. The cell is neutral, and the surface has no defects but those named."}, "known_errors": ["Against 87 measured barriers on flat faces, mostly of metals, r²SCAN+rVV10's median error is 26% (0.08 eV), more often too high than too low, which misses our mark of 20%. Between cases that share an adatom or a substrate and differ by over 0.1 eV, it has the right order in 169 of 186 pairs, with a mean error of 47% of the mean difference. The measurements have errors too, and those of different laboratories sometimes differ severalfold. On the 67 that all three have, the median errors are 25% in r²SCAN+rVV10, 26% in PBEsol and 19% in RPBE.", "Against 26 measured adsorption energies of metal atoms, nearly all on metals, r²SCAN+rVV10's median error is 26% (0.53 eV; always guessing the measured median gives 15%), and it binds too strongly in 21. That misses our mark of 10%.", "A harder search from other starts, begun on another potential, was made for 24 random cases of this sort. It changed none of 31 barriers by over 0.03 eV, and 2 more had a value in only one of the searches. Rearranged structures are only met by chance, and it met one over 0.1 eV below the usual search's lowest in 1 of those cases. In one its lowest site was 1.6 eV (20%) higher.", "In 15 random cases on flat metals, two more layers with a finer k-mesh and more vacuum changed barriers by a mean of 0.01 eV (2% of their mean size) and at most 0.03 eV, and adsorption energies by a mean of 0.04 eV (1% or less of their mean size) and at most 0.14 eV. In 1 case the larger cell gave no barrier. In one more the two cells' lowest sites were unlike structures, 2.8 eV apart.", "In 11 random cases on flat metals, a wider cell changed barriers by a mean of 0.01 eV (3% of their mean size) and at most 0.07 eV, and adsorption energies by a mean of 0.04 eV (1% of their mean size) and at most 0.11 eV. In one more the two cells' lowest sites were unlike structures, 1.1 eV apart."], "meanings": "An adsorption energy is from the clean slab and the free atom, and is negative where the atom binds. A barrier for hopping is the highest saddle on the lowest route that was found from the adatom's lowest site to a copy of it, less that site's energy. A structure counts as rearranged, and not as a site, if an atom of the slab has left its place, or if the adatom lies over 2 Å below where it would touch the slab from above (by covalent radii). In an exchange the adatom takes a surface atom's place, and that atom becomes the adatom. Its barrier also counts from the lowest site.", "doubts": ["Some of these results are doubtful; see the notes after them."], "energies_eV": {"barrier for hopping, in the easiest direction": {"PBEsol": 0.709}, "barrier for exchange with a surface atom": {"PBEsol": 0.031}, "adsorption energy": {"r²SCAN+rVV10": -5.999, "PBEsol": -7.063}, "energy after an exchange, from the adatom's lowest site": {"r²SCAN+rVV10": -1.212}, "adsorption energy in the rearranged structure": {"r²SCAN+rVV10": -7.211}}, "not_found": ["The barrier for hopping in the easiest direction isn't given in RPBE, as RPBE's lowest route runs below the site from which it starts, by 0.29 eV on the corrected potential, so the atom may be trapped on the way. That route's top lies 0.41 eV above the site.", "The barrier for hopping in the easiest direction isn't given in r²SCAN+rVV10, as the site from which it counts is only a ledge, partway through the exchange.", "PBEsol has no barrier for hopping in any other direction, as it didn't converge on a saddle at the top of the path.", "The barrier for hopping in any other direction isn't given in RPBE, as its search traced no route from its lowest known site. ", "The barrier for hopping in any other direction isn't given in r²SCAN+rVV10, as the site from which it counts is only a ledge, partway through the exchange.", "The barrier for exchange with a surface atom isn't given in RPBE, as its search traced no route from its lowest known site. ", "The barrier for exchange with a surface atom isn't given in r²SCAN+rVV10, as the site from which it counts is only a ledge, partway through the exchange.", "The adsorption energy isn't given in RPBE, as a site from another search is lower."], "agreement_between_methods": ["The adsorption energy spans 1.064 eV among these 2 methods, or 16% of their mean size.", "They agree on the sign of each energy that more than one of them gives."], "sites_and_saddles_in_r²SCAN+rVV10": {"lowest site": {"nearest_neighbours_A": "1 Al at 2.48, 1 Al at 2.56, 1 Al at 2.59, 1 Al at 2.61, 1 Al at 2.65, 1 Al at 2.77, 1 Al at 2.80, 1 Al at 2.91", "height_over_the_clean_slab's_outermost_atom_A": 0.24, "most_displaced_atom_of_the_slab": "Al, by 1.39 Å, with its neighbours 1 W at 2.59 Å", "adatom's_Hirshfeld_moment_muB": 0.0, "change_in_the_work_function_eV": 0.14, "atoms_around_the_adatom_A": "W 0.00 0.00 0.00; Al 1.26 -0.73 -2.01; Al -1.73 -0.85 -1.69; Al -0.10 2.56 0.42; Al -0.42 -2.57 -0.07; Al 2.36 1.18 -0.31; Al -2.46 1.25 -0.26; Al -0.27 1.36 -2.43; Al 2.23 -1.87 0.10; Al 1.32 3.47 -1.68; Al -0.23 -2.79 -3.07"}, "saddle of the hop in the easiest direction, whose barrier isn't given": {"energy_over_the_lowest_site_eV": 0.593, "place": "a hollow of the trough", "nearest_neighbours_A": "1 Al at 2.51, 4 Al at 2.60", "height_over_the_clean_slab's_outermost_atom_A": 1.09, "most_displaced_atom_of_the_slab": "Al, by 0.14 Å", "adatom's_Bader_charge_e": -2.63, "adatom's_Hirshfeld_moment_muB": 1.66, "cell's_moment_muB": 1.74, "change_in_the_work_function_eV": -0.01, "adatom's_rough_share_of_the_motion_along_the_path": 0.38, "atoms_around_the_adatom_A": "W 0.00 0.00 0.00; Al 0.00 0.00 -2.51; Al 1.44 1.93 -0.97; Al 1.44 -1.93 -0.97; Al -1.44 1.93 -0.97; Al -1.44 -1.93 -0.97; Al 2.84 0.00 -2.41; Al -2.84 0.00 -2.41"}, "saddle of the hop in another direction, whose barrier isn't given": {"energy_over_the_lowest_site_eV": 2.723, "nearest_neighbours_A": "3 Al at 2.47, 1 Al at 2.48", "height_over_the_clean_slab's_outermost_atom_A": 1.99, "most_displaced_atom_of_the_slab": "Al, by 1.87 Å, with its neighbours 1 W at 2.47 Å", "adatom's_Hirshfeld_moment_muB": 0.97, "cell's_moment_muB": 0.96, "change_in_the_work_function_eV": -0.22, "adatom's_rough_share_of_the_motion_along_the_path": 0.05, "atoms_around_the_adatom_A": "W 0.00 0.00 0.00; Al -1.78 0.00 -1.72; Al 1.78 0.00 -1.72; Al 0.00 -2.04 -1.40; Al 0.00 2.03 -1.41; Al -2.79 2.01 -3.28; Al 2.79 2.01 -3.28; Al 2.79 -2.01 -3.28; Al -2.79 -2.01 -3.28"}, "saddle of the exchange, whose barrier isn't given": {"energy_over_the_lowest_site_eV": 0.001, "nearest_neighbours_A": "1 Al at 2.48, 1 Al at 2.55, 1 Al at 2.59, 1 Al at 2.61, 1 Al at 2.67, 1 Al at 2.76, 1 Al at 2.78", "height_over_the_clean_slab's_outermost_atom_A": 0.24, "most_displaced_atom_of_the_slab": "Al, by 1.38 Å, with its neighbours 1 W at 2.59 Å", "adatom's_Hirshfeld_moment_muB": 0.0, "change_in_the_work_function_eV": 0.12, "adatom's_rough_share_of_the_motion_along_the_path": 0.05, "atoms_around_the_adatom_A": "W 0.00 0.00 0.00; Al -1.31 0.73 -1.98; Al 1.71 0.84 -1.70; Al 0.08 -2.55 0.41; Al 0.35 2.58 -0.11; Al -2.37 -1.17 -0.30; Al 2.44 -1.25 -0.27; Al 0.24 -1.35 -2.42; Al -2.38 2.13 -0.04; Al -1.34 -3.47 -1.68; Al 0.21 2.78 -3.07; Al 3.18 2.69 -0.22"}, "end of the exchange": {"energy_over_the_lowest_site_eV": -1.212, "nearest_neighbours_A": "1 Al at 2.59, 2 Al at 2.62, 1 Al at 2.64, 1 Al at 2.65, 1 Al at 2.67, 1 Al at 2.73, 1 Al at 2.74", "height_over_the_clean_slab's_outermost_atom_A": -0.21, "most_displaced_atom_of_the_slab": "Al, by 2.58 Å, with its neighbours 1 W at 2.62 Å", "place": "in the place of the atom that it pushed out", "adatom's_Hirshfeld_moment_muB": 0.0, "change_in_the_work_function_eV": 0.14, "atoms_around_the_adatom_A": "W 0.00 0.00 0.00; Al -0.03 0.07 -2.59; Al 1.07 -1.89 1.46; Al -1.42 -1.94 -1.05; Al 1.38 2.02 -1.00; Al 1.35 -1.91 -1.23; Al -1.41 2.03 -1.03; Al -2.71 0.04 0.28; Al 2.73 -0.01 0.24; Al 2.82 0.08 -2.60; Al -2.86 0.07 -2.57; Al -0.13 -4.01 0.30; Al -0.04 4.05 0.25"}, "other site 1": {"energy_over_the_lowest_site_eV": 0.264, "place": "0.7 Å from a hollow of the trough", "nearest_neighbours_A": "1 Al at 2.46, 2 Al at 2.53, 2 Al at 2.65, 1 Al at 2.68", "height_over_the_clean_slab's_outermost_atom_A": 0.76, "most_displaced_atom_of_the_slab": "Al, by 0.39 Å", "adatom's_Bader_charge_e": -3.29, "adatom's_Hirshfeld_moment_muB": 0.0, "change_in_the_work_function_eV": 0.05, "atoms_around_the_adatom_A": "W 0.00 0.00 0.00; Al -0.70 0.00 -2.36; Al 0.90 -2.29 -0.56; Al 0.90 2.29 -0.56; Al -1.95 1.68 -0.64; Al -1.95 -1.68 -0.64; Al 2.02 0.00 -1.75; Al 0.78 2.06 -3.55; Al 0.78 -2.06 -3.55"}}, "in_the_other_searches": {"PBEsol": {"lowest site": {"nearest_neighbours_A": "1 Al at 2.49, 1 Al at 2.57, 1 Al at 2.60, 1 Al at 2.61, 1 Al at 2.65, 1 Al at 2.74, 1 Al at 2.77, 1 Al at 2.86", "size_of_the_adatom's_moment_muB": 0.0}, "saddle of the easiest hop": {"place": "a hollow of the trough", "nearest_neighbours_A": "1 Al at 2.41, 2 Al at 2.61, 2 Al at 2.63, 1 Al at 2.78", "size_of_the_adatom's_moment_muB": 0.0}}, "RPBE": {"saddle of the easiest hop": {"place": "a hollow of the trough", "nearest_neighbours_A": "1 Al at 2.51, 4 Al at 2.61", "size_of_the_adatom's_moment_muB": 0.66}}}, "clean_surface": {"work_function_eV": {"r²SCAN+rVV10": 4.03, "PBEsol": 4.01, "RPBE": 3.91}}, "free_atom": {"moment_muB": {"r²SCAN+rVV10": 6.0, "PBEsol": 6.0, "RPBE": 6.0}, "note": "Each is that method's lowest state, while the real atom has 4 unpaired electrons (by ASE's table)."}, "notes_on_the_results": {"doubts": ["PBEsol converged on a lower minimum than the one given, which the search's last paths don't include, so it may have missed a lower site.", "The search met a structure in which the atom has gone beneath the surface, or displaced or reacted with its atoms, and which is 1.21 eV lower in r²SCAN+rVV10, 1.00 eV lower in PBEsol and 1.23 eV lower in RPBE. So any barriers are those of a metastable adatom, and the barrier to that structure, which isn't given in r²SCAN+rVV10, may be lower.", "In r²SCAN+rVV10 and RPBE a path between sites that is lower than the hop leads down into a rearranged structure, on the corrected potential. It wasn't counted as a hop, so the atom may well sink or react before it hops, and no rates are given.", "At the lowest site one of the slab's atoms has moved by 1.4 Å, so the adatom is partly embedded or the surface has buckled under it."]}, "run_times": ["r²SCAN+rVV10 relaxation of a bulk metal in the DFT code (1 atoms): 7 s on 8 vCPUs (AMD EPYC).", "r²SCAN+rVV10 relaxation of a clean slab (84 atoms): 137 s on 16 vCPUs (AMD EPYC).", "search for sites and paths on the learned potential PET-MAD-S v1.6.0 (85 atoms): 333 s on 8 vCPUs (Intel Xeon).", "r²SCAN+rVV10 single points that steer the search in the DFT code, 6 runs (85 atoms): 75 to 286 s each on 16 vCPUs (AMD EPYC, Intel Xeon, Intel Xeon 6975P-C, Intel Xeon Platinum 8488C).", "search for sites and paths on the learned potential PET-MAD-S v1.6.0, corrected to the DFT points so far, 19 runs (85 atoms): 173 to 1,647 s each on 8 vCPUs (AMD EPYC, Intel Xeon).", "r²SCAN+rVV10 points that settle a minimum, and its search for lower states, in the DFT code, 2 runs (85 atoms): 714 to 1,037 s each on 16 vCPUs (Intel Xeon).", "r²SCAN+rVV10 points that settle a saddle, and its search for lower states, in the DFT code, 3 runs (85 atoms): 290 to 759 s each on 16 vCPUs (AMD EPYC, Intel Xeon).", "r²SCAN+rVV10 single point of a clean slab, with the search for lower states, in the DFT code (84 atoms): 140 s on 16 vCPUs (AMD EPYC).", "r²SCAN+rVV10 states of a free atom in the DFT code (1 atoms): 31 s on 8 vCPUs (AMD EPYC).", "r²SCAN+rVV10 single points for the adatom's vibrations in the DFT code, 2 runs (85 atoms): 177 to 337 s each on 16 vCPUs (AMD EPYC 9755, Intel Xeon).", "PBEsol relaxation of a bulk metal in the DFT code (1 atoms): 5 s on 8 vCPUs (AMD EPYC).", "PBEsol relaxation of a clean slab, 2 runs (84 atoms): 12 to 55 s each on 16 vCPUs (AMD EPYC).", "PBEsol single point of a clean slab, with the search for lower states, in the DFT code (84 atoms): 99 s on 16 vCPUs (AMD EPYC).", "PBEsol states of a free atom in the DFT code (1 atoms): 13 s on 8 vCPUs (AMD EPYC).", "PBEsol points that settle a minimum, and its search for lower states, in the DFT code, 5 runs (85 atoms): 132 to 251 s each on 16 vCPUs (AMD EPYC, Intel Xeon).", "PBEsol points that settle a saddle, and its search for lower states, in the DFT code, 9 runs (85 atoms): 112 to 378 s each on 16 vCPUs (AMD EPYC, Intel Xeon).", "PBEsol single points that steer the search in the DFT code, 3 runs (85 atoms): 81 to 170 s each on 16 vCPUs (AMD EPYC 9755, Intel Xeon 6975P-C).", "PBEsol points that settle a minimum, and its search for lower states, in the DFT code, 2 runs (85 atoms): 32 to 34 s each on one H100.", "RPBE relaxation of a bulk metal in the DFT code (1 atoms): 6 s on 8 vCPUs (AMD EPYC).", "RPBE relaxation of a clean slab, 2 runs (84 atoms): 13 to 66 s each on 16 vCPUs (AMD EPYC).", "RPBE single point of a clean slab, with the search for lower states, in the DFT code (84 atoms): 122 s on 16 vCPUs (AMD EPYC).", "RPBE states of a free atom in the DFT code (1 atoms): 13 s on 8 vCPUs (AMD EPYC).", "RPBE points that settle a minimum, and its search for lower states, in the DFT code, 2 runs (85 atoms): 144 to 151 s each on 16 vCPUs (AMD EPYC).", "RPBE points that settle a saddle, and its search for lower states, in the DFT code, 4 runs (85 atoms): 139 to 356 s each on 16 vCPUs (AMD EPYC, Intel Xeon).", "RPBE single points that steer the search in the DFT code, 4 runs (85 atoms): 48 to 114 s each on 16 vCPUs (AMD EPYC 9755, Intel Xeon, Intel Xeon 6975P-C).", "r²SCAN+rVV10 points that settle a minimum, and its search for lower states, in the DFT code (85 atoms): 38 s on one H100.", "RPBE points that settle a minimum, and its search for lower states, in the DFT code, 3 runs (85 atoms): 28 to 47 s each on one H100.", "r²SCAN+rVV10 points that settle a saddle, and its search for lower states, in the DFT code, 2 runs (85 atoms): 46 to 79 s each on one H100.", "PBEsol points that settle a saddle, and its search for lower states, in the DFT code, 2 runs (85 atoms): 28 to 41 s each on one H100.", "RPBE points that settle a saddle, and its search for lower states, in the DFT code, 4 runs (85 atoms): 33 to 78 s each on one H100.", "RPBE single points that steer the search in the DFT code, 5 runs (85 atoms): 9 to 17 s each on one H100."]}